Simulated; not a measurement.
{"material": "amorphous SiO₂/largely crystalline HfO₂ with an oxide layer of 50% Hg and 50% Yb", "family": "dipole layers between amorphous silica and largely crystalline hafnia", "design": {"dopant": "Yb", "codopant": "Hg", "share": 50}, "added_cations_1e14_per_cm2": {"Hg": 3.63, "Yb": 3.63}, "method": "Learned potentials made this structure. NEP89 quenched the two films, and PET-MAD relaxed them, and then, with every mass set to 25 u, melted the middle of the stack at 5000 K, held it at 3200 K for 4.5 ps, cooled it to 1400 K in 9 ps and then to 100 K, and relaxed it. r²SCAN in VASP at 420 eV (PAW, Γ point, dipole correction) then relaxed it for up to 12 steps, towards 0.12 eV/Å. Atoms tagged 0 stayed where the potentials put them, and those tagged 2 moved as one body. A threshold shift is the vacuum step of a blank, which is the same stack with a layer of HfO₂, less this stack's. The learned potential is poor for open 4f shells, so it melted Lu in place of Yb, and only the DFT relaxation tells the two apart. There Yb is trivalent, with its 4f electrons held in the core, so their levels are left out of the gap. Our DFT code has no PAW file of Eu, Gd or Yb with 4f in the core, so VASP calculated these cells. The undoped ones are our DFT code's.", "check_against_measurements": "This method missed its check: for six elements, differences between mean shifts were 0.32 V off, where 0.25 was allowed and predicting no change gives 0.44. That supports a large change's direction, and not its size. The other quantities are unchecked. No measured shift was compared for Hg. No measured shift was compared for Yb.", "limits": "There is no silicon channel, gate metal or fixed charge, and the layer was put at the interface by hand. The potentials have no explicit long-range electrostatics. PET-MAD's energies favour large dipoles more than r²SCAN's do, so it probably exaggerates differences between layers. The slab's free faces can set its gap. The melt's height is fixed by an assumed volume for each oxide, which the added thickness mostly repeats.", "note": "This is one small glass. Its step scatters from glass to glass by 0.6 to 1.2 V, depending on the layer, so only the mean of many is a prediction. A state's shares are of its weight inside VASP's PAW spheres, and another division would give other shares.", "zero_of_the_shifts": "The blank only adds HfO₂ to HfO₂, which should shift nothing, yet its vacuum step lies 0.26 ± 0.05 V from that of the stack with no layer, for an unknown cause. So the zero of these shifts is unsure by about that much, and those from the blank were mostly more negative than the measured ones.", "left_out_of_the_mean_because": "the gap was under 0.2 eV", "r2SCAN": {"vacuum_step_hafnia_less_silica_eV": -1.573, "slab_gap_eV": 0.011, "highest_filled_state_shares": {"O": 0.98, "Si": 0.01, "Hf": 0.01, "Yb": 0.01, "Hg": 0.0}, "lowest_empty_state_shares": {"O": 0.94, "Si": 0.0, "Hf": 0.03, "Yb": 0.01, "Hg": 0.02}, "threshold_shift_V": 0.151, "largest_force_left_eV_per_angstrom": 1.844, "dopants": {"Hg": {"effective_coordination_number": 1.63, "oxygen_bond_angstrom": 2.11, "share_of_its_oxygens_on_Si": 0.5, "share_of_its_oxygens_on_Hf": 0.33}, "Yb": {"effective_coordination_number": 5.31, "oxygen_bond_angstrom": 2.206, "share_of_its_oxygens_on_Si": 0.42, "share_of_its_oxygens_on_Hf": 0.63}}, "Si_O_Si_bridges": 41, "oxygens_on_one_Si": 14, "O_O_bonds": 0}, "structure_from_the_learned_potentials": {"cell_angstrom": [10.5, 10.5, 29.0], "elements": "O O Si O O O O O O Si Si O Si Si Si O O O Si O O O Si O O O Si Si O O Si O O O Si O Si O O Si O O O O O Si O Si O Si Si O O Si Si Si O O O O O Si O O O O Si Si O O O O Hf Hf O Hf O O Hf O Hf O O Hf Hf O Hf O Hf O O O O O O Hf O O O O O Hf O Hf O O Hf Hf O O Hf O O O O O O O O O Hf O O O O Hf O O Hf Hf Hf O O Hf O Hf Hf O O O O O Hf O O O Yb O Yb O Hg O O Yb Hg Yb Hg Hg O O O O", "tags": "100001000111110101000100000111101001000111011101100111001001000100101010111212121111222121222211111122111121212122212122121122121111222222221122111111111111111111", "positions_angstrom": [[5.364, 4.624, 10.059], [2.27, 1.735, 8.323], [4.449, 5.534, 6.126], [8.019, 7.15, 5.133], [8.524, 3.012, 6.357], [3.82, 6.554, 12.631], [5.318, 6.712, 5.385], [0.569, 9.319, 8.573], [6.514, 10.289, 7.623], [2.365, 2.433, 9.815], [0.824, 9.143, 14.018], [3.419, 8.658, 11.093], [8.574, 2.168, 15.264], [4.868, 1.657, 11.267], [6.81, 8.898, 8.441], [9.681, 2.618, 11.051], [5.598, 1.404, 5.76], [8.311, 9.042, 9.077], [6.651, 0.181, 6.025], [6.735, 7.722, 7.331], [9.37, 0.597, 7.777], [4.456, 1.509, 12.837], [8.494, 4.187, 7.47], [1.124, 5.967, 8.249], [9.398, 8.479, 6.824], [2.342, 7.92, 7.102], [1.857, 1.486, 6.735], [1.303, 5.443, 9.78], [5.546, 8.604, 9.416], [0.359, 10.431, 13.224], [9.404, 3.868, 10.158], [7.057, 4.287, 8.17], [1.621, 1.674, 10.977], [2.818, 5.676, 6.032], [5.484, 4.293, 8.515], [1.121, 3.488, 14.091], [4.62, 2.615, 6.258], [8.17, 0.663, 5.588], [8.886, 5.684, 7.054], [4.223, 9.438, 9.928], [1.99, 6.529, 10.768], [6.294, 2.499, 11.289], [1.88, 10.378, 6.504], [4.967, 0.21, 10.581], [2.05, 4.03, 9.653], [2.678, 7.464, 11.91], [4.791, 5.529, 7.721], [5.217, 6.049, 13.288], [5.01, 2.702, 18.007], [1.972, 9.331, 7.737], [1.638, 6.504, 6.782], [10.349, 5.181, 10.443], [9.774, 2.598, 16.323], [6.473, 4.115, 11.121], [9.27, 1.555, 6.453], [6.573, 7.714, 5.711], [4.994, 5.284, 14.676], [0.367, 1.914, 6.176], [4.869, 4.063, 5.526], [7.082, 8.171, 16.428], [4.868, 2.918, 7.86], [9.285, 6.987, 6.172], [3.149, 9.836, 8.729], [6.076, 4.923, 12.446], [9.59, 3.572, 8.498], [6.321, 9.27, 5.238], [1.667, 0.042, 16.488], [9.541, 9.507, 8.08], [3.91, 2.494, 10.315], [3.066, 2.214, 5.938], [1.601, 8.042, 13.018], [0.346, 6.641, 5.78], [4.907, 4.294, 19.694], [8.286, 4.268, 19.727], [10.186, 0.391, 19.993], [3.182, 0.674, 22.33], [6.769, 0.354, 20.284], [8.432, 9.766, 21.851], [4.887, 9.262, 19.75], [6.681, 7.361, 23.864], [9.854, 1.731, 18.33], [6.549, 3.082, 20.102], [10.135, 5.608, 20.256], [6.594, 1.547, 18.708], [10.182, 5.922, 22.341], [3.178, 4.548, 23.815], [8.435, 3.257, 23.437], [10.003, 8.562, 14.885], [4.933, 8.509, 23.435], [6.64, 5.692, 20.194], [1.433, 7.038, 22.049], [4.931, 1.793, 22.044], [4.932, 7.04, 22.046], [3.18, 9.798, 23.798], [4.796, 7.725, 18.377], [8.609, 9.488, 19.755], [3.187, 4.464, 16.928], [4.995, 0.213, 18.317], [2.474, 1.47, 16.274], [0.06, 0.074, 16.891], [10.18, 7.36, 23.864], [3.182, 5.921, 22.341], [3.206, 8.343, 20.312], [10.246, 6.747, 18.648], [3.124, 0.384, 20.192], [7.04, 2.882, 15.572], [6.681, 5.924, 22.338], [3.285, 1.517, 18.476], [10.186, 2.108, 23.858], [8.978, 2.543, 13.774], [8.432, 8.512, 23.436], [0.971, 5.265, 17.847], [8.437, 4.516, 21.858], [1.436, 1.792, 22.039], [1.428, 9.764, 21.851], [8.101, 2.816, 18.218], [6.684, 9.804, 23.807], [10.26, 8.298, 20.114], [4.938, 9.765, 21.852], [10.187, 4.55, 23.815], [1.61, 9.266, 19.759], [3.182, 2.104, 23.864], [1.526, 7.695, 18.352], [5.52, 5.369, 17.921], [4.928, 4.514, 21.858], [4.932, 3.257, 23.439], [8.419, 5.692, 18.234], [6.683, 4.551, 23.809], [3.048, 6.416, 17.815], [6.783, 7.008, 18.294], [8.812, 9.427, 16.276], [3.26, 5.573, 19.886], [8.431, 7.041, 22.047], [10.184, 0.673, 22.331], [6.682, 2.11, 23.86], [1.432, 8.508, 23.435], [6.682, 0.675, 22.332], [3.185, 7.358, 23.867], [10.182, 9.802, 23.806], [8.434, 1.792, 22.044], [3.272, 7.236, 16.075], [3.33, 2.992, 19.886], [1.435, 3.257, 23.437], [1.432, 4.513, 21.856], [8.23, 0.241, 18.119], [1.882, 9.579, 15.218], [1.415, 3.453, 16.232], [7.949, 4.482, 10.632], [5.182, 4.11, 16.328], [2.295, 10.157, 17.96], [5.88, 2.143, 14.053], [1.323, 2.386, 18.272], [8.931, 8.236, 18.019], [1.411, 4.068, 19.714], [8.19, 6.548, 13.643], [0.343, 1.911, 12.636], [10.14, 4.92, 13.773], [5.112, 7.969, 15.683], [6.84, 8.385, 19.755], [9.95, 3.095, 19.852], [8.189, 0.574, 15.398], [6.216, 7.335, 13.494]]}, "structure_after_r2SCAN": {"cell_angstrom": [10.5, 10.5, 29.0], "elements": "O O Si O O O O O O Si Si O Si Si Si O O O Si O O O Si O O O Si Si O O Si O O O Si O Si O O Si O O O O O Si O Si O Si Si O O Si Si Si O O O O O Si O O O O Si Si O O O O Hf Hf O Hf O O Hf O Hf O O Hf Hf O Hf O Hf O O O O O O Hf O O O O O Hf O Hf O O Hf Hf O O Hf O O O O O O O O O Hf O O O O Hf O O Hf Hf Hf O O Hf O Hf Hf O O O O O Hf O O O Yb O Yb O Hg O O Yb Hg Yb Hg Hg O O O O", "tags": "100001000111110101000100000111101001000111011101100111001001000100101010111212121111222121222211111122111121212122212122121122121111222222221122111111111111111111", "positions_angstrom": [[5.384, 4.59, 10.069], [2.27, 1.735, 8.323], [4.449, 5.534, 6.126], [8.019, 7.15, 5.133], [8.524, 3.012, 6.357], [3.975, 6.403, 12.539], [5.318, 6.712, 5.385], [0.569, 9.319, 8.573], [6.514, 10.289, 7.623], [2.376, 2.421, 9.769], [0.908, 8.881, 14.0], [3.463, 8.608, 11.088], [8.694, 1.848, 15.339], [4.963, 1.566, 11.177], [6.81, 8.898, 8.441], [9.753, 2.548, 10.981], [5.598, 1.404, 5.76], [8.312, 9.051, 9.085], [6.651, 0.181, 6.025], [6.735, 7.722, 7.331], [9.37, 0.597, 7.777], [4.68, 1.345, 12.76], [8.494, 4.187, 7.47], [1.124, 5.967, 8.249], [9.398, 8.479, 6.824], [2.342, 7.92, 7.102], [1.857, 1.486, 6.735], [1.34, 5.401, 9.75], [5.549, 8.528, 9.396], [0.38, 10.048, 13.052], [9.446, 3.819, 10.119], [7.057, 4.287, 8.17], [1.519, 1.665, 10.863], [2.818, 5.676, 6.032], [5.484, 4.293, 8.515], [1.055, 3.122, 14.089], [4.62, 2.615, 6.258], [8.17, 0.663, 5.588], [8.886, 5.684, 7.054], [4.23, 9.368, 9.882], [2.083, 6.453, 10.716], [6.382, 2.398, 11.082], [1.88, 10.378, 6.504], [5.005, 0.157, 10.451], [2.088, 3.996, 9.584], [2.812, 7.337, 11.869], [4.791, 5.529, 7.721], [5.342, 5.893, 13.266], [5.264, 2.45, 18.034], [1.972, 9.331, 7.737], [1.638, 6.504, 6.782], [10.408, 5.096, 10.446], [9.896, 2.31, 16.383], [6.528, 4.023, 11.06], [9.27, 1.555, 6.453], [6.573, 7.714, 5.711], [5.197, 5.147, 14.69], [0.367, 1.914, 6.176], [4.869, 4.063, 5.526], [7.337, 7.875, 16.565], [4.868, 2.918, 7.86], [9.285, 6.987, 6.172], [3.149, 9.836, 8.729], [6.177, 4.732, 12.447], [9.59, 3.572, 8.498], [6.321, 9.27, 5.238], [1.806, -0.182, 16.55], [9.541, 9.507, 8.08], [3.858, 2.425, 10.405], [3.066, 2.214, 5.938], [1.747, 7.809, 13.038], [0.346, 6.641, 5.78], [5.221, 4.104, 19.87], [8.514, 4.034, 19.948], [10.438, 0.132, 20.11], [3.391, 0.452, 22.55], [6.964, 0.119, 20.457], [8.64, 9.543, 22.072], [5.223, 9.053, 19.939], [6.889, 7.138, 24.085], [10.016, 1.478, 18.481], [6.756, 2.84, 20.257], [10.332, 5.36, 20.466], [6.815, 1.319, 18.86], [10.39, 5.699, 22.562], [3.386, 4.325, 24.035], [8.644, 3.035, 23.658], [10.108, 8.345, 14.925], [5.142, 8.286, 23.656], [6.85, 5.459, 20.39], [1.642, 6.815, 22.269], [5.139, 1.57, 22.265], [5.141, 6.818, 22.267], [3.388, 9.576, 24.018], [5.057, 7.513, 18.585], [8.819, 9.27, 19.953], [3.378, 4.336, 16.891], [5.203, -0.021, 18.498], [2.642, 1.243, 16.354], [0.202, -0.169, 16.962], [10.389, 7.138, 24.084], [3.391, 5.698, 22.562], [3.421, 8.261, 20.481], [10.429, 6.538, 18.88], [3.258, 0.245, 20.347], [7.235, 2.684, 15.583], [6.89, 5.702, 22.559], [3.506, 1.289, 18.521], [10.394, 1.885, 24.078], [9.012, 2.097, 13.779], [8.641, 8.289, 23.657], [1.156, 5.046, 18.06], [8.646, 4.294, 22.079], [1.645, 1.569, 22.26], [1.636, 9.541, 22.071], [8.313, 2.603, 18.385], [6.893, 9.581, 24.028], [10.441, 8.07, 20.337], [5.146, 9.542, 22.072], [10.395, 4.327, 24.036], [1.724, 9.131, 19.936], [3.391, 1.882, 24.085], [1.725, 7.498, 18.588], [5.822, 5.129, 18.043], [5.136, 4.291, 22.079], [5.14, 3.034, 23.66], [8.654, 5.476, 18.46], [6.891, 4.328, 24.03], [3.231, 6.218, 18.017], [7.036, 6.784, 18.437], [8.983, 9.166, 16.39], [3.514, 5.381, 20.02], [8.639, 6.818, 22.268], [10.392, 0.45, 22.552], [6.89, 1.888, 24.081], [1.641, 8.285, 23.656], [6.89, 0.452, 22.553], [3.393, 7.135, 24.088], [10.39, 9.579, 24.027], [8.642, 1.569, 22.265], [3.529, 7.134, 16.304], [3.564, 2.805, 19.932], [1.643, 3.034, 23.658], [1.641, 4.29, 22.077], [8.42, 0.01, 18.283], [1.948, 9.459, 15.175], [1.546, 3.182, 16.36], [8.015, 4.398, 10.624], [5.465, 3.935, 16.381], [2.443, 9.959, 18.048], [6.152, 1.972, 13.938], [1.479, 2.169, 18.377], [9.181, 8.043, 18.17], [1.531, 3.799, 19.942], [8.275, 6.401, 13.532], [0.216, 1.492, 12.512], [10.104, 4.611, 13.66], [5.416, 7.739, 15.691], [7.114, 8.134, 19.911], [10.124, 2.805, 20.044], [8.263, 0.276, 15.532], [6.311, 7.214, 13.416]]}, "run_times": ["melt and quench of 2 cells with the learned potential PET-MAD, 64 runs (162 atoms): 2,066 to 5,110 s each on 4 vCPUs (AMD EPYC, Intel Xeon).", "r²SCAN relaxation in VASP, 114 runs (162 atoms): 1,235 to 19,064 s each on 16 vCPUs (AMD EPYC, Intel Xeon).", "HSE06 single point in VASP, 3 runs (162 atoms): 1,603 to 1,974 s each on 16 vCPUs (AMD EPYC)."]}